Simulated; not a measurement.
{"formula": "RbMnNpO6", "space_group": "P312", "property": "band gap", "method": {"name": "HSE06, without phonons or spin–orbit coupling, but for the values that name the coupling", "program": "dft", "known_error": "In our tests on 44 magnetic insulators of 3d metals, HSE06 missed the measured gap, mostly an edge of absorption, by 0.7 eV on average, and was usually too wide."}, "notes": ["Whether the gap is direct is judged in the zone of the magnetic cell, which is twice as large as the crystal's primitive cell and folds its bands.", "Excitations within a partly filled d shell can absorb light far below this gap.", "That is with the moments along c, and is only an estimate, since a magnet's band edges may be other states in the two methods.", "The remaining notes are on the crystal's structure and ground state.", "r²SCAN can choose the wrong magnetic order, or give one to a crystal that really has none."], "structure": {"cell": {"a": 5.241, "c": 6.304}, "sites": [["Rb", "1a", 0, 0, 0], ["Mn", "1d", "1/3", "2/3", 0.5], ["Np", "1f", "2/3", "1/3", 0.5], ["O", "6l", 0.0162, 0.3866, 0.6679]], "relaxed_in": "r²SCAN", "starting_structure": "a calculated one from the Alexandria database"}, "values": {"band_gap_eV": 2.89, "gap_type": "indirect", "least_direct_gap_eV": 2.93, "band_gap_with_spin_orbit_eV": 2.63}, "ground_state": {"method": "r²SCAN", "program": "dft", "energy_above_hull_meV_per_atom": 102, "band_gap_eV": 1.03, "band_gap_with_spin_orbit_eV": 0.76, "magnetic_order": "antiferromagnetic"}, "notes_on_the_results": {"notes": ["The gap with spin–orbit coupling is HSE06's, less the 0.26 eV that the coupling takes from the gap in r²SCAN on this structure."]}, "run_times": {"this_property": ["HSE06 single point with band energies (18 atoms, 30 k-points, bands at 5 k-points, spin-polarised): 12 min on 16 vCPUs (Intel Xeon)."]}}